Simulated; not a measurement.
{"material": "Hf0.5Zr0.5O2 with V on 6.25% of the cation sites and N on 3.12% of the anion sites, stress-free", "wanted": "its permittivity, stiffness and piezoelectric constants", "series": ["Hf0.5Zr0.5O2 with 2 X on cation sites and 2 N on anion sites, in a cell of 32 formula units, stress-free: the element X changes", "Hf0.5Zr0.5O2 with n V on cation sites and n N on anion sites, in a cell of 32 formula units, stress-free: the number n changes", "Fluorite oxides with 2 V on cation sites and 2 N on anion sites, in a cell of 32 formula units, stress-free: the host changes"], "method": "Plane-wave PAW DFT in our DFT code, at 0 K, in a neutral periodic cell of 32 formula units, Hf15Zr15V2O62N2, with a smooth cutoff centred at 570 eV (510 in HSE06). Structures were searched with the learned potential PET-MAD, and relaxed on the forces of r²SCAN+rVV10. The cations are in one fixed quasi-random arrangement. Vacancies and guest anions are on the lowest sites that a search of each stress-free phase found. The search for the tetragonal phase leans against forms in which Hf and Zr lose their eighth bond, so such a form can lie lower. The cell's edges are relaxed and its angles held, but for the monoclinic one. Values in r²SCAN, PBEsol, LDA and HSE06 are each relaxed again in that functional, on its own lattice. Gaps are between the last filled and the first empty level on four k-points that include Γ, after a search for lower electronic states. Optical permittivities and Born charges are by perturbation theory, on k-points that our DFT code refines. The ions' harmonic response, the stiffness and the Berry phases are by finite differences on the k-point (¼, ¼, ¼), and in HSE06 on those four points.", "definitions": "Permittivities are relative and at fixed strain, stiffnesses are at fixed field, and piezoelectric constants are the proper ones. All are those of one domain, with no part from moving walls, hopping defects or a change of phase. Axes 1, 2 and 3 are x, y and z, which lie along or near each cell's a, b and c. In the polar phase a is the long axis, and c points along the polarisation as counted from the fluorite structure. The tetragonal phase has a cell like the fluorite's, and its fourfold axis is that of its largest shift, which is usually a. d33f is along c, with the plane across it clamped. A mean is a third of the trace. The effective polar frequency is that at which one vibration with all the Born charges' strength would give the ions' part of the permittivity. The shifts are means along axis 3, for a field or a strain along it, and linearity is tested only there. Coordinations are Hoppe's effective ones.", "known_errors": ["Mean errors of r²SCAN+rVV10 against measurements at room temperature, with marks that were set beforehand: monoclinic and polar fluorites' static permittivity, 17% on 4 values (mark 25%); bulk yttria-stabilised zirconia's static permittivity, 21% on 4 values (mark 20%) and 44% on 1 change with doping, which misses; doped tetragonal and cubic films' static permittivity, 41% on 6 values (mark 25%), which misses; yttria-stabilised zirconia's optical permittivity, 9% on 1 value (mark 10%).", "For HfO2 and its alloys alone, the sizes were off by these amounts: static permittivity −31 to +145% (8 values).", "For ZrO2 and its alloys alone, the sizes were off by these amounts: static permittivity −11 to +27% (6 values); optical permittivity +9% (1 value).", "Laboratories differ by up to about half on these permittivities. Stiffnesses, piezoelectric constants, strained films and uncompensated vacancies weren't checked against measurements.", "Against denser k-meshes, in one or two doped cells, the semilocal permittivities, stiffnesses and e33 moved by 0.2% at most, and the shears' e by under 2%, but the one k-point splits tetragonal HfO2's two equal principal values by up to 6%.", "In 16 polar cells VASP, along our DFT code's patterns of shifts, differed on average by 2.9% in the ions' part of ε33, 3.7% in e33 and 0.6% in C33.", "In 3 doped hafnias, the standard deviation between two or three quasi-random arrangements was 0 to 2% in the monoclinic phase's mean static permittivity, 1 to 5% in the polar one's, 18 to 39% in the tetragonal one's and 7 to 43% in e33.", "In 5 doped zirconias, the standard deviation between two or three quasi-random arrangements was 0 to 1% in the monoclinic phase's mean static permittivity, 1 to 10% in the polar one's, 2 to 7% in the tetragonal one's and 3 to 32% in e33."], "doubts": ["Some of these results are doubtful; see the notes after them."], "phases": {"polar orthorhombic (Pca2₁)": {"mean_static_permittivity": {"r²SCAN+rVV10": 24.8, "r²SCAN": 25.7, "PBEsol": 26.4, "LDA": 27.5, "HSE06": 24.4}, "static_permittivity_11_22_33": {"r²SCAN+rVV10": [21.3, 26.2, 26.8], "r²SCAN": [21.6, 27.6, 27.9], "PBEsol": [23.0, 28.3, 27.9], "LDA": [22.8, 28.8, 30.9], "HSE06": [20.7, 25.9, 26.7]}, "mean_optical_permittivity": {"r²SCAN+rVV10": 5.09, "r²SCAN": 5.06, "PBEsol": 5.57, "LDA": 5.6, "HSE06": 4.68}, "e33_C_per_m2": {"r²SCAN+rVV10": -1.69, "r²SCAN": -1.56, "PBEsol": -1.66, "LDA": -3.21, "HSE06": -1.48}, "e31_C_per_m2": {"r²SCAN+rVV10": -2.55, "r²SCAN": -2.82, "PBEsol": -2.5, "LDA": -4.46, "HSE06": -2.79}, "e32_C_per_m2": {"r²SCAN+rVV10": -2.01, "r²SCAN": -1.93, "PBEsol": -1.99, "LDA": -3.38, "HSE06": -1.78}, "e15_C_per_m2": {"r²SCAN+rVV10": -0.45, "r²SCAN": -0.54, "PBEsol": -0.47, "LDA": -0.91, "HSE06": -0.57}, "e24_C_per_m2": {"r²SCAN+rVV10": 0.64, "r²SCAN": 0.63, "PBEsol": 0.66, "LDA": 0.31, "HSE06": 0.54}, "d33_pm_per_V": {"r²SCAN+rVV10": -2.1, "r²SCAN": -1.5, "PBEsol": -2.1, "LDA": -7.3, "HSE06": -1.5}, "d31_pm_per_V": {"r²SCAN+rVV10": -6.5, "r²SCAN": -8.5, "PBEsol": -6.6, "LDA": -19.8, "HSE06": -8.8}, "d32_pm_per_V": {"r²SCAN+rVV10": -2.6, "r²SCAN": -2.1, "PBEsol": -2.7, "LDA": -5.7, "HSE06": -1.5}, "d15_pm_per_V": {"r²SCAN+rVV10": -6.0, "r²SCAN": -7.8, "PBEsol": -6.8, "LDA": -17.2, "HSE06": -8.4}, "d24_pm_per_V": {"r²SCAN+rVV10": 7.5, "r²SCAN": 7.6, "PBEsol": 8.3, "LDA": -0.9, "HSE06": 6.3}, "d33f_pm_per_V": {"r²SCAN+rVV10": -4.51, "r²SCAN": -4.11, "PBEsol": -4.64, "LDA": -10.46, "HSE06": -3.82}, "C11_C22_C33_GPa": {"r²SCAN+rVV10": [320, 379, 377], "r²SCAN": [291, 380, 379], "PBEsol": [308, 361, 360], "LDA": [241, 340, 335], "HSE06": [286, 389, 386]}, "C23_C13_C12_GPa": {"r²SCAN+rVV10": [122, 91, 120], "r²SCAN": [124, 84, 112], "PBEsol": [118, 91, 117], "LDA": [84, 40, 69], "HSE06": [126, 79, 112]}, "C44_C55_C66_GPa": {"r²SCAN+rVV10": [86, 78, 119], "r²SCAN": [84, 70, 113], "PBEsol": [79, 72, 113], "LDA": [78, 60, 121], "HSE06": [87, 69, 112]}, "Hill_bulk_and_shear_moduli_GPa": {"r²SCAN+rVV10": [192, 104], "r²SCAN": [186, 99], "PBEsol": [186, 97], "LDA": [136, 93], "HSE06": [185, 100]}, "gap_eV": {"r²SCAN+rVV10": 2.35, "r²SCAN": 2.38, "PBEsol": 2.0, "LDA": 2.03, "HSE06": 3.91}, "lattice_constants_A": {"r²SCAN+rVV10": [5.266, 5.02, 5.055], "r²SCAN": [5.288, 5.032, 5.07], "PBEsol": [5.255, 5.016, 5.047], "LDA": [5.198, 4.975, 5.002], "HSE06": [5.28, 5.026, 5.066]}, "what_explains_them_in_r²SCAN+rVV10": {"volume_per_cation_site_A3": 33.41, "density_g_per_cm3": 8.027, "by_element": {"V": {"coordination": 3.8, "bond_A": 1.83, "bader_charge_e": 2.19, "mean_born_charge_e": 4.71, "shift_against_O_pm_per_MV_per_cm": 0.67, "shift_against_O_pm_per_percent_of_strain": -1.11}, "Hf": {"coordination": 6.6, "bond_A": 2.126, "bader_charge_e": 2.73, "mean_born_charge_e": 5.29, "shift_against_O_pm_per_MV_per_cm": 0.87, "shift_against_O_pm_per_percent_of_strain": -1.21}, "Zr": {"coordination": 6.6, "bond_A": 2.14, "bader_charge_e": 2.69, "mean_born_charge_e": 5.36, "shift_against_O_pm_per_MV_per_cm": 0.89, "shift_against_O_pm_per_percent_of_strain": -1.23}, "O": {"coordination": 3.3, "bond_A": 2.123, "bader_charge_e": -1.34, "mean_born_charge_e": -2.66}, "N": {"coordination": 1.0, "bond_A": 1.64, "bader_charge_e": -1.18, "mean_born_charge_e": -2.28, "shift_against_O_pm_per_MV_per_cm": -0.35, "shift_against_O_pm_per_percent_of_strain": -0.31}}, "largest_shear_stress_that_the_held_shape_leaves_GPa": 0.4, "anions'_mean_polar_shift_A": 0.268, "vacancies'_and_guest_anions'_sites": [{"what": "N", "bonded_sites": ["Hf", "V", "Zr"], "nearest_dopant_A": 2.0}, {"what": "N", "bonded_sites": ["Hf", "V", "Zr"], "nearest_dopant_A": 2.0}], "effective_polar_frequency_per_cm": 301, "ions'_part_of_the_permittivity_33": {"linear": 21.8, "between fields of ±1 MV/cm": 21.8}, "with_the_ions_clamped": {"e33_C_per_m2": 0.66, "C33_GPa": 438}, "ions'_part_of_e33_C_per_m2": {"linear": -2.35, "between strains of ±0.5%": -2.35}}}, "tetragonal (P4₂/nmc)": {"mean_static_permittivity": {"r²SCAN+rVV10": 56.9, "r²SCAN": 51.4, "PBEsol": 60.2, "LDA": 51.8, "HSE06": 47.7}, "static_permittivity's_principal_values": {"r²SCAN+rVV10": [19.7, 62.1, 88.9], "r²SCAN": [19.4, 62.0, 72.8], "PBEsol": [21.3, 66.5, 92.7], "LDA": [20.8, 52.0, 82.6], "HSE06": [20.0, 54.6, 68.6]}, "mean_optical_permittivity": {"r²SCAN+rVV10": 5.13, "r²SCAN": 5.08, "PBEsol": 5.6, "LDA": 5.63, "HSE06": 4.73}, "gap_eV": {"r²SCAN+rVV10": 2.93, "r²SCAN": 2.92, "PBEsol": 2.59, "LDA": 2.57, "HSE06": 4.27}, "lattice_constants_A": {"r²SCAN+rVV10": [5.207, 5.063, 5.055], "r²SCAN": [5.232, 5.074, 5.066], "PBEsol": [5.191, 5.058, 5.05], "LDA": [5.129, 5.017, 5.01], "HSE06": [5.215, 5.069, 5.059]}, "share_of_Hf_and_Zr_with_eight_bonds_of_those_that_vacancies_allow": {"r²SCAN+rVV10": 0.8, "r²SCAN": 0.63, "PBEsol": 0.7, "LDA": 0.8, "HSE06": 0.67}, "no_value": {"r²SCAN+rVV10": "It's unstable against some strain, so nothing that rests on its stiffness is given."}, "what_explains_them_in_r²SCAN+rVV10": {"volume_per_cation_site_A3": 33.31, "density_g_per_cm3": 8.049, "by_element": {"V": {"coordination": 3.9, "bond_A": 1.782, "bader_charge_e": 2.22, "mean_born_charge_e": 4.87, "shift_against_O_pm_per_MV_per_cm": 1.01}, "Hf": {"coordination": 6.3, "bond_A": 2.122, "bader_charge_e": 2.73, "mean_born_charge_e": 5.36, "shift_against_O_pm_per_MV_per_cm": 2.97}, "Zr": {"coordination": 6.6, "bond_A": 2.146, "bader_charge_e": 2.69, "mean_born_charge_e": 5.42, "shift_against_O_pm_per_MV_per_cm": 2.34}, "O": {"coordination": 3.1, "bond_A": 2.112, "bader_charge_e": -1.34, "mean_born_charge_e": -2.68}, "N": {"coordination": 1.0, "bond_A": 1.692, "bader_charge_e": -1.33, "mean_born_charge_e": -2.64, "shift_against_O_pm_per_MV_per_cm": 0.39}}, "largest_shear_stress_that_the_held_shape_leaves_GPa": 1.4, "anions'_mean_tetragonal_shift_along_a_b_c_A": [0.31, 0.0, 0.05], "vacancies'_and_guest_anions'_sites": [{"what": "N", "bonded_sites": ["Hf", "Hf", "V", "Zr"], "nearest_dopant_A": 2.1}, {"what": "N", "bonded_sites": ["Hf", "Hf", "V", "Zr"], "nearest_dopant_A": 2.1}], "effective_polar_frequency_per_cm": 188, "ions'_part_of_the_permittivity_33": {"linear": 62.0, "between fields of ±1 MV/cm": 62.3}}}, "monoclinic (P2₁/c)": {"mean_static_permittivity": {"r²SCAN+rVV10": 19.4, "r²SCAN": 19.8, "PBEsol": 20.4, "LDA": 19.4, "HSE06": 19.0}, "static_permittivity's_principal_values": {"r²SCAN+rVV10": [16.4, 20.8, 21.0], "r²SCAN": [16.9, 21.1, 21.4], "PBEsol": [17.4, 21.7, 22.0], "LDA": [16.3, 20.8, 21.1], "HSE06": [16.6, 20.1, 20.3]}, "mean_optical_permittivity": {"r²SCAN+rVV10": 4.93, "r²SCAN": 4.89, "PBEsol": 5.36, "LDA": 5.38, "HSE06": 4.53}, "Hill_bulk_and_shear_moduli_GPa": {"r²SCAN+rVV10": [179, 93]}, "gap_eV": {"r²SCAN+rVV10": 2.59, "r²SCAN": 2.59, "PBEsol": 2.28, "LDA": 2.29, "HSE06": 4.03}, "lattice_constants_A": {"r²SCAN+rVV10": [5.28, 5.106, 5.176], "r²SCAN": [5.315, 5.131, 5.171], "PBEsol": [5.282, 5.109, 5.165], "LDA": [5.224, 5.061, 5.135], "HSE06": [5.312, 5.135, 5.155]}, "what_explains_them_in_r²SCAN+rVV10": {"angles_deg": [90.0, 90.0, 99.3], "volume_per_cation_site_A3": 34.43, "density_g_per_cm3": 7.787, "by_element": {"V": {"coordination": 3.1, "bond_A": 1.771, "bader_charge_e": 2.16, "mean_born_charge_e": 4.47, "shift_against_O_pm_per_MV_per_cm": 0.78}, "Hf": {"coordination": 6.7, "bond_A": 2.129, "bader_charge_e": 2.72, "mean_born_charge_e": 5.23, "shift_against_O_pm_per_MV_per_cm": 0.55}, "Zr": {"coordination": 6.7, "bond_A": 2.137, "bader_charge_e": 2.68, "mean_born_charge_e": 5.31, "shift_against_O_pm_per_MV_per_cm": 0.56}, "O": {"coordination": 3.4, "bond_A": 2.124, "bader_charge_e": -1.34, "mean_born_charge_e": -2.62}, "N": {"coordination": 1.0, "bond_A": 1.616, "bader_charge_e": -1.13, "mean_born_charge_e": -2.1, "shift_against_O_pm_per_MV_per_cm": 0.24}}, "vacancies'_and_guest_anions'_sites": [{"what": "N", "bonded_sites": ["Hf", "V", "Zr"], "nearest_dopant_A": 2.1}, {"what": "N", "bonded_sites": ["Hf", "V", "Zr"], "nearest_dopant_A": 2.1}], "effective_polar_frequency_per_cm": 345, "ions'_part_of_the_permittivity_33": {"linear": 15.7, "between fields of ±1 MV/cm": 15.7}}}}, "changes": {"from": "Hf0.5Zr0.5O2, stress-free", "the polar phase's mean static permittivity": {"r²SCAN+rVV10": 1.9, "r²SCAN": 2.1, "PBEsol": 2.2, "LDA": 4.8, "HSE06": 1.7, "methods_agree_on_the_sign": "yes"}, "the polar phase's e33, in C/m²": {"r²SCAN+rVV10": -0.17, "r²SCAN": -0.19, "PBEsol": -0.22, "LDA": -1.6, "HSE06": -0.13, "methods_agree_on_the_sign": "yes"}, "the polar phase's d33 with its plane clamped, in pm/V": {"r²SCAN+rVV10": -0.63, "r²SCAN": -0.63, "PBEsol": -0.82, "LDA": -6.3, "HSE06": -0.5, "methods_agree_on_the_sign": "yes"}, "the tetragonal phase's mean static permittivity": {"r²SCAN+rVV10": -3.3, "r²SCAN": -25.9, "PBEsol": -3.2, "LDA": 5.6, "HSE06": -15.2, "methods_agree_on_the_sign": "no"}, "the monoclinic phase's mean static permittivity": {"r²SCAN+rVV10": 0.9, "r²SCAN": 1.0, "PBEsol": 1.0, "LDA": 0.9, "HSE06": 0.9, "methods_agree_on_the_sign": "yes"}}, "r²SCAN+rVV10_structure_of_the_polar_phase": {"cell_A": [[10.532, 0.0, 0.0], [0.0, 10.04, 0.0], [0.0, 0.0, 10.11]], "fractional_positions": {"V": "0.9739 0.0092 0.9924; 0.7754 0.5084 0.7386", "Hf": "0.9832 0.9895 0.5001; 0.0185 0.7602 0.2472; 0.9882 0.4916 0.4991; 0.0126 0.2592 0.7463; 0.7340 0.7596 0.4980; 0.7380 0.2621 0.5075; 0.5105 0.7532 0.7457; 0.5177 0.7550 0.2507; 0.4825 0.4881 0.0037; 0.4849 0.4915 0.5019; 0.5150 0.2578 0.7511; 0.2687 0.9872 0.2515; 0.2341 0.7569 0.0031; 0.2321 0.7578 0.5021; 0.2358 0.2533 0.9966", "Zr": "0.0135 0.7619 0.7552; 0.9813 0.4886 0.9959; 0.0152 0.2560 0.2532; 0.7625 0.9872 0.7499; 0.7683 0.9937 0.2458; 0.7383 0.7560 0.0019; 0.7677 0.4904 0.2528; 0.7307 0.2615 0.9961; 0.4872 0.9890 0.9999; 0.4857 0.9909 0.5013; 0.5187 0.2572 0.2552; 0.2624 0.9908 0.7551; 0.2629 0.4927 0.7506; 0.2648 0.4888 0.2502; 0.2361 0.2546 0.5012", "O": "0.8571 0.8463 0.8660; 0.8834 0.8528 0.6194; 0.8656 0.8532 0.3693; 0.8998 0.8672 0.1154; 0.9345 0.5845 0.8113; 0.8161 0.5873 0.5745; 0.9348 0.5906 0.3241; 0.8201 0.5915 0.0759; 0.8508 0.3659 0.8634; 0.8919 0.3532 0.6171; 0.8675 0.3538 0.3732; 0.8857 0.3485 0.1190; 0.9329 0.0892 0.8285; 0.8195 0.0910 0.5759; 0.9341 0.0890 0.3240; 0.8144 0.0841 0.0588; 0.6111 0.8781 0.8733; 0.6335 0.8915 0.6245; 0.6171 0.8921 0.3746; 0.6409 0.8869 0.1254; 0.5654 0.6620 0.5644; 0.6847 0.6574 0.3225; 0.5691 0.6548 0.0708; 0.5971 0.3746 0.8889; 0.6458 0.3984 0.6402; 0.6189 0.3934 0.3848; 0.6346 0.3937 0.1309; 0.6791 0.1508 0.8224; 0.5695 0.1623 0.5708; 0.6880 0.1595 0.3249; 0.5705 0.1518 0.0800; 0.3611 0.8531 0.8756; 0.3828 0.8534 0.6265; 0.3667 0.8511 0.3761; 0.3932 0.8547 0.1254; 0.4337 0.5886 0.8231; 0.3187 0.5909 0.5723; 0.4354 0.5860 0.3199; 0.3156 0.5880 0.0724; 0.3568 0.3564 0.8752; 0.3879 0.3563 0.6262; 0.3668 0.3550 0.3770; 0.3853 0.3501 0.1250; 0.4321 0.0899 0.8232; 0.3182 0.0875 0.5721; 0.4347 0.0882 0.3229; 0.3152 0.0862 0.0702; 0.1037 0.8992 0.8903; 0.1322 0.8929 0.6311; 0.1160 0.8929 0.3805; 0.1513 0.8743 0.1396; 0.1803 0.6610 0.8238; 0.0682 0.6576 0.5737; 0.1827 0.6551 0.3262; 0.0671 0.6511 0.0725; 0.1091 0.3886 0.8739; 0.1361 0.3914 0.6246; 0.1159 0.3913 0.3754; 0.1348 0.3799 0.1229; 0.1832 0.1621 0.8150; 0.0678 0.1552 0.5719; 0.1837 0.1564 0.3187", "N": "0.6901 0.6264 0.8076; 0.0589 0.1270 0.0611"}}, "notes_on_the_results": {"doubts": ["The methods disagree widely on the polar phase's e33, in C/m²: from -3.21 to -1.48.", "In r²SCAN, PBEsol and HSE06 the tetragonal cell has distorted with the cell's own period, and only 63 to 70% of the Hf and Zr that could have eight bonds keep them. That can halve its permittivity.", "In r²SCAN+rVV10 the tetragonal cell would deform if it were wholly free, so its permittivity is only that of a held cell. The other methods weren't tested for that.", "The tetragonal phase's atoms moved further after its cell was relaxed, which leaves a stress of 0.7 GPa in r²SCAN."]}, "run_times": ["one phase's search with PET-MAD, and its r²SCAN+rVV10 relaxations in our DFT code, 6 runs (96 atoms): 1,020 to 3,019 s each on 8 vCPUs (AMD EPYC, Intel Xeon).", "r²SCAN+rVV10 relaxations and responses to fields and strains, for 3 phases, in our DFT code (96 atoms): 4,986 s on 16 vCPUs (AMD EPYC).", "the phases relaxed again in r²SCAN, in our DFT code, with steps from PET-MAD (96 atoms): 307 s on 8 vCPUs (AMD EPYC).", "r²SCAN relaxations and responses to fields and strains, for 3 phases, in our DFT code (96 atoms): 3,722 s on 16 vCPUs (Intel Xeon).", "the phases relaxed again in PBEsol, in our DFT code, with steps from PET-MAD (96 atoms): 175 s on 8 vCPUs (AMD EPYC).", "PBEsol relaxations and responses to fields and strains, for 3 phases, in our DFT code (96 atoms): 1,491 s on 16 vCPUs (AMD EPYC).", "the phases relaxed again in LDA, in our DFT code, with steps from PET-MAD (96 atoms): 197 s on 8 vCPUs (AMD EPYC).", "LDA relaxations and responses to fields and strains, for 3 phases, in our DFT code (96 atoms): 1,258 s on 16 vCPUs (AMD EPYC).", "HSE06 relaxations and responses to fields and strains, for 3 phases, in our DFT code (96 atoms): 507 s on one H200."]}